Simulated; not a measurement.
{"formula": "SrPr2Al2O7", "space_group": "I4/mmm", "property": "refractive index and optical absorption", "method": {"name": "r²SCAN by independent particles, moved to HSE06's gap, without excitons, local fields, phonons or spin–orbit coupling", "program": "our DFT code", "known_error": "We have no test with 4f electrons held in the core, and in our tests on 54 other crystals with direct gaps over 1.2 eV, it missed the refractive index measured below the gap by 3% on average."}, "notes": ["The 4f electrons of Pr are held in the core, so every transition from or to them is missing, and the real crystal can absorb light below these onsets.", "Coordinates of k are in the reciprocal axes of the conventional cell.", "The remaining notes are on the crystal's structure and ground state.", "Pr is calculated as trivalent, with its 4f electrons held in the core, so their moment and levels are left out. Its PAW file is pslibrary's, regenerated with an added f projector that was set by agreement with VASP.", "Pr's filled 4f level can really lie above the anions' bands, and narrow the gap greatly.", "The gap in r²SCAN is usually too narrow, unless a real 4f level lies inside it."], "structure": {"cell": {"a": 3.734, "c": 20.418}, "sites": [["Sr", "2a", 0, 0, 0], ["Pr", "4e", 0, 0, 0.1803], ["Al", "4e", 0, 0, 0.4096], ["O", "2b", 0, 0, 0.5], ["O", "4e", 0, 0, 0.2989], ["O", "8g", 0, 0.5, 0.1002]], "relaxed_in": "r²SCAN", "starting_structure": "a calculated one, made by putting other elements into a structure from the Materials Project or the Crystallography Open Database and relaxing it with the learned potential PET-OMat"}, "values": {"refractive_index_at_long_wavelengths": 1.95, "electronic_permittivity": 3.8, "refractive_index_at_589_nm": 1.98, "refractive_index_at_589_nm_by_polarisation": {"across c": 1.97, "along c": 2.0}, "birefringence_at_long_wavelengths": 0.031, "birefringence_at_589_nm": 0.032, "abbe_number": 49, "onset_of_direct_absorption_at_1_per_μm_eV": 6.1, "onset_above_band_gap_eV": 1.56, "onset_of_direct_absorption_at_10_per_μm_eV": 6.63, "direct_absorption_at_589_nm_per_μm": 0, "efficiency_of_an_ideal_solar_cell_0.5_μm_thick_by_direct_absorption_percent": 0.0}, "ground_state": {"method": "r²SCAN", "program": "our DFT code", "energy_above_hull_meV_per_atom": 0, "magnetic_order_without_4f_moments": "none"}, "notes_on_the_results": {"notes": ["Every transition is moved up by 0.96 eV, which makes the least direct gap 4.96 eV, as in HSE06. The band gap in HSE06 is 4.54 eV, and without phonons nothing is absorbed between the two.", "The transition across r²SCAN's least direct gap, at the zone-boundary point k = (0, 0, 1), is weak: its Kane energy 2|p|²/m is 0.17 eV, as a mean over polarisations (0.25 across c and 0.00 along c). That is summed over the 2 transitions within about 0.03 eV of the lowest. The first transition at that point whose mean Kane energy is 1 eV or more lies 1.41 eV higher.", "Direct absorption that is under 1 per μm, but can still matter in a thick piece, begins at the least direct gap of 4.96 eV.", "Some polarisation reaches 1 per μm at 5.87 eV, and at 6.28 eV all of them do, a spread of 0.41 eV. By axis, it is first reached at 6.28 eV across c and 5.87 eV along c.", "Up to 12 eV, the mean ε₂, smoothed by 0.1 eV, has a peak of 6.9 at 9.7 eV.", "The onsets share the error of HSE06's gap. In our tests on crystals other than halides to which it gave 4 to 6 eV, HSE06 missed 14 measured band gaps by 0.4 eV on average, nearly always too narrow, and 28 edges of absorption by as much, either way."]}, "run_times": {"this_property": ["Our DFT code, HSE06 single point with band energies (12 atoms, 49 k-points, bands at 5 k-points): 61 s on 16 vCPUs (Intel Xeon).", "Our DFT code, r²SCAN single point with independent-particle optics (12 atoms, 128 k-points, 64-point k-mesh for the optics, 88 bands, k·p interpolation between the k-points): 25 s on 4 vCPUs (Intel Xeon).", "Our DFT code, r²SCAN single point with independent-particle optics (12 atoms, 128 k-points, 1 k-point for the optics, 35 empty bands): 17 s on 4 vCPUs (Intel Xeon).", "Together these used 19 vCPU-minutes."]}}